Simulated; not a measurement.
{"formula": "Li4RhH6", "space_group": "R-3c", "property": "band gap", "method": {"name": "HSE06, without phonons or spin–orbit coupling", "program": "dft", "known_error": "In our tests HSE06 closed several narrow gaps, of up to 0.3 eV, and an optical one of 0.75 eV. A zero can also be false where the real crystal has a lower symmetry."}, "structure": {"cell": {"a": 8.118, "c": 9.945}, "sites": [["Li", "6a", 0, 0, 0.25], ["Li", "18e", 0.3792, 0, 0.25], ["Rh", "6b", 0, 0, 0], ["H", "36f", 0.042, 0.1877, 0.3997]], "relaxed_in": "r²SCAN", "starting_structure": "a calculated one from the Alexandria database"}, "values": {"band_gap_eV": 0.0}, "ground_state": {"method": "r²SCAN", "program": "dft", "energy_above_hull_meV_per_atom": 36, "band_gap_eV": 0.0, "magnetic_order": "none"}, "notes_on_the_results": {"notes": ["The remaining notes are on the crystal's structure and ground state.", "The ground state's Fermi level lies about 1.0 eV above a gap of about 2.9 eV, with 2 electrons between them for every 22 atoms."]}, "run_times": {"this_property": ["HSE06 single point with band energies (22 atoms, 108 k-points, bands at 3 k-points): 30 s on 16 vCPUs (Intel Xeon).", "HSE06 single point (22 atoms, 108 k-points): 23 s on 16 vCPUs (Intel Xeon).", "Together these used 14 vCPU-minutes."]}}